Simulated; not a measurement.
{"formula": "AgIn2", "space_group": "I4/mcm", "property": "pair of antisites", "of": {"defect": "Ag and In on each other's sites", "charge": 0}, "method": {"name": "r²SCAN supercell, relaxed in a fixed cell", "program": "dft", "known_error": "It wasn't checked against measurement; in seven tests a larger cell changed it by up to 0.34 eV, and may change it by more where the two atoms aren't neighbours or leave their sites."}, "notes": ["Two nearby atoms of unlike elements, from among Ag and In, were exchanged in a supercell of 48 atoms that repeats every 11.3 Å, and all atoms were relaxed in the fixed cell.", "The remaining notes are on the crystal's structure and ground state.", "A real form can lie above another if it is made at high pressure or temperature. DFT can also misrank two forms, as r²SCAN puts rutile above anatase, and hcp Co above bcc."], "values": {"energy_to_exchange_two_nearby_atoms_eV": 0.63}, "structure": {"cell": {"a": 6.895, "c": 5.658}, "sites": [["Ag", "4a", 0, 0, 0.25], ["In", "8h", 0.1548, 0.6548, 0]], "relaxed_in": "r²SCAN", "starting_structure": "a measured one from the Crystallography Open Database"}, "ground_state": {"method": "r²SCAN", "program": "dft", "energy_above_hull_meV_per_atom": 19, "magnetic_order": "none"}, "notes_on_the_results": {"notes": ["The pair is Ag–In (2.97 Å), whose exchange takes 0.63 eV.", "The mean distance to the atoms that were nearest to each site goes from 2.94 to 3.03 Å with In on Ag's site (3 Ag and 7 In, which end at 2.80 to 3.17 Å) and from 2.98 to 2.92 Å with Ag on In's site (2 In and 3 Ag).", "The final run's finer k-points lowered the swap's energy by 0.12 eV, which is included. A learned potential (PET-OMat) gave DFT its first guess, and found no other low minimum by pushing the atoms around this pair, leaving aside any in which it goes back.", "The remaining notes are on the crystal's structure and ground state.", "The crystal lies 19 meV per atom above another structure of this formula, one built by analogy with a form of AuIn₂, in space group Fm-3m."]}, "run_times": {"this_property": ["The learned potential PET-OMat, relaxations of a supercell with an antisite pair (48 atoms, 1 defect position): 34 s on 16 vCPUs (AMD EPYC).", "r²SCAN relaxation in a fixed cell, 2 runs (48 atoms, 3×3×3 k-mesh): 95 s (4 steps) and 1.9 min (5 steps) on 16 vCPUs (AMD EPYC).", "r²SCAN single point, 3 runs (48 atoms): from 1.9 min (3×3×3 k-mesh, spin-polarised) to 4.8 min (5×5×5 k-mesh) on 16 vCPUs (AMD EPYC), summing to 8.8 min.", "r²SCAN single point, 2 runs (6 atoms): 6 s (6×6×6 k-mesh) and 12 s (10×10×10 k-mesh) on 4 vCPUs (AMD EPYC).", "Together these used 3.4 vCPU-hours.", "Its runs, timed or not, include those on the perfect crystal."]}}